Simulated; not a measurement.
{"formula": "Ba3CaY3Te8", "space_group": "R-3m", "property": "plasma frequency and Fermi velocity", "method": {"name": "r²SCAN+rVV10", "program": "The DFT code and BoltzTraP2 26.3.1", "known_error": "In our tests on 28 metals, its plasma frequencies missed the measured ones by 13% in the median and were mostly too high, most of all in the magnets Fe and FeSn, at 1.7 and 2.6 times the measured."}, "notes": ["BoltzTraP2 interpolated the bands from 116 irreducible k-points. The sums over the Fermi surface are at 300 K, without spin–orbit coupling. The plasma frequency is Drude's, unscreened. All electrons are taken to have one mean free path λ, which isn't calculated. Correlations that make electrons heavier are left out."], "structure": {"cell": {"a": 9.013, "c": 23.566}, "sites": [["Ba", "9d", 0.5, 0, 0.5], ["Ca", "3a", 0, 0, 0], ["Y", "9e", 0.5, 0, 0], ["Te", "6c", 0, 0, 0.2609], ["Te", "18h", 0.1609, 0.8391, 0.5931]], "relaxed_in": "r²SCAN+rVV10", "starting_structure": "a calculated one from the Alexandria database"}, "values": {"plasma_frequency_eV": 2.12, "rms_fermi_velocity_1e5_m_per_s": 5.11, "resistivity_times_mean_free_path_1e-16_ohm_m2": 56.2, "lowest_plasma_frequency_eV": 2.06, "highest_plasma_frequency_eV": 2.15, "resistivity_times_mean_free_path_along_best_axis_1e-16_ohm_m2": 54.9, "resistivity_times_mean_free_path_along_worst_axis_1e-16_ohm_m2": 58.9}, "ground_state": {"method": "r²SCAN+rVV10", "program": "dft", "energy_above_hull_meV_per_atom": 50, "magnetic_order": "none"}, "notes_on_the_results": {"notes": ["The plasma frequency is 2.15 eV in the ab plane and 2.06 along c, with a root mean square of 2.12. On their own k-mesh, these sums have 0.24 states per eV and atom at the Fermi level.", "The resistivity times λ is 54.9 × 10⁻¹⁶ Ω m² in the ab plane and 58.9 along c, with a harmonic mean of 56.2.", "The remaining notes are on the crystal's structure and ground state.", "The ground state's Fermi level lies about 0.5 eV above a gap of about 1.0 eV, with 1 electron between them for every 15 atoms."]}, "run_times": {"this_property": ["r²SCAN+rVV10 single point with band energies, 5 runs (15 atoms, 108 k-points): from 11 s (bands at 49 k-points) to 40 s (bands at 320 k-points) on 16 vCPUs, summing to 2.3 min.", "BoltzTraP2, band interpolation and Boltzmann transport, 3 runs (15 atoms, 3 bands): from 3 s (19 irreducible k-points) to 4 s (116 irreducible k-points) on 4 vCPUs (AMD EPYC), summing to 11 s.", "Together these used 38 vCPU-minutes."]}}